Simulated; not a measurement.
{"formula": "YAg2Sn2", "space_group": "I4/mmm", "property": "optical response and colour of a metal", "method": {"name": "r²SCAN", "program": "dft", "known_error": "In our tests on 21 metals, its reflectance near 633 nm missed the measured one by 4 percentage points in the median, but by 19 to 28 in copper, TiN and AuAl₂, and in an earlier test by 38 in VN."}, "notes": ["The spectrum is that of independent particles, without local fields or spin–orbit coupling. The free electrons' damping isn't calculated, but taken as 0.1 eV. The transitions between bands are smeared by 0.1 eV, and their lifetimes, which would smooth peaks and dips, are left out.", "A reflectance is a flat surface's at normal incidence, and the colour is that of its mirror reflection in daylight. They and ε are means over polarisations. The film is free-standing and has that mean ε, and the sunlight is AM1.5G. The sphere is far smaller than the wavelength, and a value for a range is a mean over photon energy. The dip is the lowest clear local minimum from 390 to 750 nm, and its place is only rough.", "r²SCAN puts the filled d bands of Ag too high, so any transitions from them begin too low, in a true metal by some tenths of an eV.", "The lowest plasmon is taken as the first energy at which ε₁ rises through zero with an ε₂ under 2, or under 5 if that zero is sharp. The strongest peak of energy loss can lie far higher. Over 8 eV ε₁ often grazes zero, so the plasmon can be many eV wide, and another zero could have counted. Its energy hasn't been tested against measurement.", "The remaining notes are on the crystal's structure and ground state.", "r²SCAN puts grey tin, the reference for Sn, about 0.1 eV per atom too far below white tin, the metal (against the real difference in Mehl et al., arXiv:2010.07168). So a metal's formation energy can be about 0.1 eV too high for each Sn atom, as our fit to measured intermetallics also finds, with a wide scatter. That changes its energy above the hull only where elemental Sn is a competing phase."], "structure": {"cell": {"a": 4.365, "c": 12.255}, "sites": [["Y", "2a", 0, 0, 0], ["Ag", "4d", 0, 0.5, 0.25], ["Sn", "4e", 0, 0, 0.3882]], "relaxed_in": "r²SCAN", "starting_structure": "a guess, made by putting other elements into a known structure and scaling its cell"}, "values": {"unscreened_plasma_energy_of_free_electrons_eV": 4.14, "least_unscreened_plasma_energy_over_polarisations_eV": 3.95, "polarisation_of_plasmon_and_onset": "none, as they are those of the mean ε", "lowest_plasmon_eV": 12.61, "interband_onset_eV": null, "reflectance_percent": {"450 nm": 45, "550 nm": 50, "633 nm": 53, "650 nm": 53}, "permittivity_at_633_nm": {"ε1": -1.3, "ε2": 18}, "dip_in_reflectance": {"wavelength_nm": 410, "reflectance_percent": 44}, "interband_ε2": {"0.5 eV": 29, "0.75 eV": 43, "1 eV": 40, "1.25 eV": 28, "1.5 eV": 22, "2 eV": 17, "3 eV": 12, "5 eV": 6.8}, "plasmonic_quality_−ε1/ε2_at_633_nm": 0.07, "colour_CIELAB": {"L*": 76, "a*": 0, "b*": 6, "C*": 6}, "sunlight_absorbed_by_an_opaque_piece_percent": 44, "daylight_through_a_10_nm_film_percent": 28, "width_of_hyperbolic_range_eV": 0.0, "absorption_of_a_small_sphere_in_water_um2_per_um3": {"400 to 700 nm": 17, "700 to 1350 nm": 6.0}, "mean_interband_ε2_from_800_to_2500_nm": 34}, "ground_state": {"method": "r²SCAN", "program": "dft", "energy_above_hull_meV_per_atom": 92, "magnetic_order": "none"}, "notes_on_the_results": {"notes": ["The free electrons' plasma energy is 4.14 eV (4.2 across c and 3.9 along c). The mean ε₁ first rises through zero at 0.58 eV, but with an ε₂ of 45 that is too damped to count as a plasmon. The lowest zero that is sharp, or has little loss, is the plasmon at 12.61 eV.", "Up to 8 eV, the mean ε₂ of the transitions between bands has local peaks of 43 at 0.8 eV and 16 at 3.6 eV. It is already over 1 at 0.3 eV, the lowest energy that is looked at, so no onset is given. A clear window, in which it stays under 1 just above the plasmon, is looked for only where the plasmon lies under 5 eV.", "At 633 nm, by axis, ε is 1.2 + 17i across c and −6.3 + 20i along c. Depending on the polarisation, it reflects 50% across c and 60% along c, a contrast of 11 points by the unrounded values.", "The absorption of a small sphere of it in water has no strong, clear peak between 0.5 and 5 eV, but rises to 72 μm² per μm³ by 5 eV. The sphere's plasmon needs ε₁ near −3.5 and a small ε₂.", "From 2.43 eV to 3.59 eV, ε₁ is negative for one polarisation and positive for another, and that is the widest of several such stretches. But to count as hyperbolic it has to be larger in size than ε₂ in both, and no such range is 0.05 eV wide. Within that stretch it comes nearest at 2.72 eV, where ε is 2.8 + 11i across c and −3.8 + 15i along c."]}, "run_times": {"this_property": ["r²SCAN single point with independent-particle optics (5 atoms, 512 k-points, 78 bands, k·p interpolation between the k-points): 64 s on 4 vCPUs (AMD EPYC)."]}}